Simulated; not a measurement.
{"formula": "LaPt3Al2", "space_group": "P6/mmm", "property": "Bader charges", "method": {"name": "r²SCAN, with Bader's analysis of the density", "program": "our DFT code", "known_error": "In our tests on over 100 crystals, our DFT code's and VASP's mean charges of an element differed by 0.01 e in the median, and by about 0.3 e at most, in perchlorates, where our DFT code's match a calculation with all the electrons."}, "notes": ["A Bader charge is not an oxidation state: in a salt it's usually smaller, and in an alloy it also counts how the atoms share the space.", "Our own script averages the atoms' charges, and gives any maximum of the density on a bond between two like atoms of a non-metal or metalloid to those atoms.", "Electrons between the atoms, as in an electride, count as an atom's unless the density has a maximum there.", "The values leave out spin–orbit coupling."], "structure": {"cell": {"a": 5.642, "c": 3.949}, "sites": [["La", "1a", 0, 0, 0], ["Pt", "3g", 0.5, 0, 0.5], ["Al", "2c", "1/3", "2/3", 0]], "relaxed_in": "r²SCAN", "starting_structure": "a calculated one from the Materials Project"}, "values": {"mean_charges_e": {"La": 1.67, "Pt": -1.87, "Al": 1.97}, "mean_basin_volumes_Å3": {"La": 20.9, "Pt": 25.2, "Al": 6.1}}, "ground_state": {"method": "r²SCAN", "program": "our DFT code", "energy_above_hull_meV_per_atom": 0, "magnetic_order": "none"}, "run_times": {"this_property": ["Our DFT code, r²SCAN single point with Bader charges (6 atoms, 1,053 k-points): 20 s on 4 vCPUs (AMD EPYC)."]}}